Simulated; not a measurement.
{"formula": "Sc8Fe2Ga", "space_group": "C2/m", "property": "relaxed structure and formation energy", "method": {"name": "r²SCAN", "program": "dft", "known_error": "On magnetic metals in our tests, it missed measured formation enthalpies by 0.08 eV per atom and volumes by 2% on average. Its competing phases and elements may have used any of our builds. Put on one zero, their energies agreed within 0.13 meV per atom in nine of ten, but about one magnetic run in fifty ended in another state."}, "notes": ["A learned potential took the relaxation's first steps, and DFT finished it. No distortion of lower symmetry was looked for, except any that an order of spins or orbitals brings, so the crystal may be unstable against one.", "The hull is built from a list of measured and predicted phases of these elements, in the same method. Most of those were relaxed by a learned potential and then loosely by DFT, which in a few left the potential's cell as it was.", "In our tests the cohesive energies of 22 transition metals missed by 0.4 eV per atom on average, and a compound carries its elements' errors in proportion.", "The states at the Fermi level are averaged over about 0.1 eV.", "A label such as Sc1 counts that element's sites, in the structure's order.", "The formation energy is relative to hcp Sc (ferromagnetic in r²SCAN, unlike the real metal; the moments lower that metal by about 40 meV per Sc atom), ferromagnetic bcc Fe and α-Ga.", "Our list of phases has no other structure of this formula, so none was compared.", "r²SCAN puts the magnetic metals Cr, Fe and Co too low in energy beside many of their compounds, so one that has been made can seem unstable, most of all where that element is among its competing phases. In our tests, the formation energies of CoSb, Co₂P, Zr₂Co, HfCo₂, FeGe, FeSi and Cr₃Si lay about 0.1 to 0.2 eV per atom above measured ones, but those of Pt's alloys with Cr or Fe (CrPt₃, FePt, FePt₃ and Fe₃Pt) lay about as far below.", "r²SCAN can give a metal moments that are too large, or that the real one lacks, and can choose the wrong order."], "values": {"formation_energy_eV_per_atom": -0.047, "energy_above_hull_meV_per_atom": 146, "cohesive_energy_eV_per_atom": 4.08, "band_gap_eV": 0.0, "states_at_fermi_level_per_eV_per_atom": 0.57, "unenhanced_sommerfeld_coefficient_mJ_per_K2_per_mol_of_atoms": 1.35, "density_g_per_cm3": 3.86, "volume_Å3_per_atom": 21.18, "magnetic_order": "antiferromagnetic", "kind_of_order_is_decided_in_this_method": true, "net_moment_μB_per_formula_unit": 0.0, "dimensions_of_bonding": 3, "is_polar": false, "nearest_neighbours_Å": {"Sc–Fe": 2.61, "Sc–Ga": 2.92}, "neighbours": {"Sc1": "2 Fe at 2.61 Å (138° apart), 1 Ga at 2.92 Å and 8 Sc (6 at 3.14 to 3.17 and 2 at 3.55 Å)", "Sc2": "2 Fe at 2.74 Å, 1 Ga at 2.97 Å and 10 Sc at 3.07 to 3.70 Å", "Sc3": "2 Fe at 2.68 and 2.71 Å (108° apart), 9 Sc at 3.11 to 3.70 Å and 2 Ga at 3.31 and 3.32 Å", "Fe": "8 Sc at 2.61 to 2.74 Å [square antiprism]", "Ga": "12 Sc at 2.92 to 3.32 Å [cuboctahedron]"}, "lowest_mixture_of_other_formulas": [{"formula": "Sc", "share_of_atoms": 0.455}, {"formula": "ScFe2", "space_group": "Fd-3m", "share_of_atoms": 0.273, "formation_energy_eV_per_atom": -0.164, "structure_is_from": "the Materials Project"}, {"formula": "Sc2Ga", "space_group": "P6_3/mmc", "share_of_atoms": 0.273, "formation_energy_eV_per_atom": -0.543, "structure_is_by_analogy": true}], "energy_above_that_mixture_meV_per_atom": 146}, "structure": {"cell": {"a": 8.138, "b": 12.235, "c": 4.861, "beta": 105.71}, "sites": [["Sc", "4g", 0, 0.2384, 0], ["Sc", "4i", 0.3786, 0, 0.1923], ["Sc", "8j", 0.1983, 0.1335, 0.5871], ["Fe", "4h", 0, 0.3155, 0.5], ["Ga", "2a", 0, 0, 0]], "relaxed_in": "r²SCAN", "before_relaxation": {"source": "a calculated one from the Alexandria database", "space_group": "C2/m", "cell": {"a": 8.067, "b": 12.021, "c": 4.866, "beta": 104.38}, "sites": [["Sc", "4g", 0, 0.2436, 0], ["Sc", "4i", 0.3787, 0, 0.1927], ["Sc", "8j", 0.1962, 0.1345, 0.5806], ["Fe", "4h", 0, 0.3157, 0.5], ["Ga", "2a", 0, 0, 0]]}}, "run_times": {"relaxation_and_ground_state": ["The learned potential PET-OMat, first guess at the structure, which DFT may not use (11 atoms): 9 s on 4 vCPUs (AMD EPYC).", "r²SCAN single point, 2 runs (11 atoms): 21 s (200 k-points, light settings) and 29 s (45 k-points, spin-polarised) on 4 vCPUs (Intel Xeon).", "r²SCAN single point, 21 runs (spin-polarised): from 19 s (11 atoms, 192 k-points, light settings) to 2.8 min (44 atoms, 80 k-points, light settings) on 16 vCPUs (Intel Xeon), summing to 22 min.", "r²SCAN relaxation, 2 runs (spin-polarised): 21 s (11 atoms, 175 k-points, 6 steps) and 1.7 min (22 atoms, 100 k-points, 5 steps) on 16 vCPUs.", "r²SCAN single point, 4 runs (11 atoms, spin-polarised, light settings): from 21 s (192 k-points) to 52 s (200 k-points) on 16 vCPUs, summing to 2.6 min.", "r²SCAN single point with band energies (22 atoms, 192 k-points, bands at 170 k-points, spin-polarised): 3.8 min on 16 vCPUs (Intel Xeon).", "Together these used 8.1 vCPU-hours."]}}